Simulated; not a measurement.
{"formula": "Zr2RhAs", "space_group": "Amm2", "property": "plasma frequency and Fermi velocity", "method": {"name": "r²SCAN", "program": "The DFT code and BoltzTraP2 26.3.1", "known_error": "In our tests on 28 metals, its plasma frequencies missed the measured ones by 13% in the median and were mostly too high, most of all in the magnets Fe and FeSn, at 1.7 and 2.6 times the measured."}, "notes": ["BoltzTraP2 interpolated the bands from 469 irreducible k-points. The sums over the Fermi surface are at 300 K, without spin–orbit coupling. The plasma frequency is Drude's, unscreened. All electrons are taken to have one mean free path λ, which isn't calculated. Correlations that make electrons heavier are left out."], "values": {"plasma_frequency_eV": 3.12, "rms_fermi_velocity_1e5_m_per_s": 3.0, "resistivity_times_mean_free_path_1e-16_ohm_m2": 16.6, "lowest_plasma_frequency_eV": 2.22, "highest_plasma_frequency_eV": 3.65, "resistivity_times_mean_free_path_along_best_axis_1e-16_ohm_m2": 12.8, "resistivity_times_mean_free_path_along_worst_axis_1e-16_ohm_m2": 27.7}, "structure": {"cell": {"a": 4.002, "b": 3.637, "c": 10.231}, "sites": [["Zr", "2a", 0, 0, 0], ["Zr", "2b", 0.5, 0, 0.289], ["Rh", "2a", 0, 0, 0.7305], ["As", "2b", 0.5, 0, 0.5624]], "relaxed_in": "r²SCAN", "starting_structure": "a calculated one from the Alexandria database"}, "ground_state": {"method": "r²SCAN", "program": "dft", "energy_above_hull_meV_per_atom": 87, "magnetic_order": "none"}, "notes_on_the_results": {"notes": ["The plasma frequency is 3.65 eV along b, 3.29 along a and 2.22 along c, with a root mean square of 3.12. On their own k-mesh, these sums have 0.77 states per eV and atom at the Fermi level.", "The resistivity times λ is 12.8 × 10⁻¹⁶ Ω m² along b, 15.0 along a and 27.7 along c, with a harmonic mean of 16.6."]}, "run_times": {"this_property": ["r²SCAN single point with band energies, 3 runs (4 atoms, 576 k-points): from 24 s (bands at 192 k-points) to 36 s (bands at 469 k-points) on 4 vCPUs (Intel Xeon), summing to 93 s.", "BoltzTraP2, band interpolation and Boltzmann transport, 2 runs (4 atoms, 3 bands): 4 s (192 irreducible k-points) and 4 s (469 irreducible k-points) on 4 vCPUs (AMD EPYC).", "Together these used 6.7 vCPU-minutes."]}}